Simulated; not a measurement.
{"material": "amorphous Tb₀.₉Sc₀.₁O₁.₅ on 4H-SiC", "family": "amorphous insulators on GaN and silicon carbide", "design": {"channel": "4H-SiC", "host": "Tb", "guest": "Sc", "share": 0.1, "nitrogen": 0}, "what": "one periodic stack of partly crystallised Tb₀.₉Sc₀.₁O₁.₅ and 4H-SiC(0001), with two interfaces", "formula": "Sc4Tb34C120H24O69Si120", "method": "Quenched from the melt with the learned potential PET-MAD, and partly relaxed in r²SCAN (our DFT code) with the channel's inner planes held. The barriers use this stack's line-up, HSE06 edges for the channel, and dielectric-dependent PBE0 edges for the vibrating glass. The channel is two mirrored halves, whose backs are capped with hydrogen and face each other across a gap.", "check_against_measurements": {"summary": "Barriers for holes were compared with 18 photoemission values from three groups, mostly of simple oxides on GaN. A change of insulator within one group's values was 0.63 eV off, against 1.03 eV for predicting no change, but among the metal oxides alone it was hardly better than predicting no change. Barriers for electrons failed the same check (1.6 eV off, no better than no change), and oxynitrides, the interface's own dipole and the other properties are unchecked.", "properties": {"barrier for holes": {"bar": "missed, with an error in a change of 0.63 eV, where 0.5 was allowed and predicting no change gives 1.03", "least_change_taken_as_resolved": "0.65 eV"}}, "failed": {"barrier for electrons": "an error in a change of 1.63 eV, against a bar of 0.50 and 1.60 for predicting no change"}}, "known_limit": "Against 12 measured cases on GaN and SiC, ten of this method's conduction edges were within about 0.8 eV, as often high as low. MgO's was about 3 eV too low, and that of an oxide of Al and Ti 1.5 eV too high. So a change in the barrier for electrons between insulators was no better than predicting none. Where our DFT code holds a lanthanide's 4f shell in the core, it uses pslibrary's PAW files with an added f projector. That projector was set by agreement with VASP, so a repeat in VASP isn't wholly independent.", "caveats": ["The learned potential treated Tb as Y. DFT has Tb with its 4f shell in the core, so the edges leave out any 4f levels.", "By our own rule, a cell is partly crystallised if its cations' strongest Bragg peak is over half a perfect crystal's. Glassy ones have 0.15 to 0.4 of it, and some lie between.", "The hybrid's gaps of these glasses can miss those of real films by about 2 eV either way. Silica's is 9.9 eV against a measured 8.9 (Afanas'ev and Stesmans, 2000), and MgO's barriers on GaN are 2.3 eV for holes and 0.1 for electrons, against a measured 1.2 and 2.8 (Supardan and colleagues, 2019)."], "quench_ps": 13.8, "partly_crystallised": true, "strongest_bragg_peak_of_the_cations": 0.841, "barriers_ev": {"electrons": -0.566, "holes": 2.833}, "r2scan_gap_at_one_k_point_ev": 1.956, "largest_force_left_ev_angstrom": 0.112, "structure_from_learned_potential": {"lattice_angstrom": [[9.228, 5.328, 0.0], [-9.228, 5.328, 0.0], [0.0, 0.0, 45.046]], "sites_fractional": [["Si", 0.0048, 0.5013, 0.6098], ["Si", 0.1667, 0.8316, 0.6088], ["Si", 0.9966, 0.0008, 0.6085], ["Si", 0.164, 0.3306, 0.6077], ["Si", 0.3349, 0.6659, 0.6094], ["Si", 0.3276, 0.163, 0.6075], ["Si", 0.5007, 0.4974, 0.608], ["Si", 0.6656, 0.8332, 0.6087], ["Si", 0.496, 0.0024, 0.609], ["Si", 0.6695, 0.3341, 0.6079], ["Si", 0.8348, 0.6644, 0.6095], ["Si", 0.8273, 0.1638, 0.6085], ["C", 0.169, 0.6665, 0.595], ["C", 0.3299, 0.9984, 0.5941], ["C", 0.1635, 0.1651, 0.5938], ["C", 0.3335, 0.4987, 0.5949], ["C", 0.499, 0.8341, 0.5954], ["C", 0.499, 0.3306, 0.5946], ["C", 0.6675, 0.666, 0.5952], ["C", 0.8306, 0.999, 0.5944], ["C", 0.664, 0.1659, 0.5942], ["C", 0.837, 0.5008, 0.5948], ["C", 0.9993, 0.8331, 0.5956], ["C", 0.9974, 0.3317, 0.5951], ["Si", 0.1671, 0.6666, 0.5528], ["Si", 0.3327, 0.9995, 0.5524], ["Si", 0.1659, 0.1662, 0.5522], ["Si", 0.3334, 0.5, 0.5527], ["Si", 0.4996, 0.8335, 0.553], ["Si", 0.4998, 0.3328, 0.5525], ["Si", 0.667, 0.6667, 0.5528], ["Si", 0.8328, 0.9999, 0.5525], ["Si", 0.6661, 0.1664, 0.5525], ["Si", 0.8344, 0.5003, 0.5528], ["Si", 0.9997, 0.8332, 0.553], ["Si", 0.9992, 0.3332, 0.5528], ["C", 0.1667, 0.5, 0.5386], ["C", 0.3333, 0.8333, 0.5386], ["C", 0.1667, 1.0, 0.5386], ["C", 0.3333, 0.3333, 0.5386], ["C", 0.5, 0.6667, 0.5386], ["C", 0.5, 0.1667, 0.5386], ["C", 0.6667, 0.5, 0.5386], ["C", 0.8333, 0.8333, 0.5386], ["C", 0.6667, 1.0, 0.5386], ["C", 0.8333, 0.3333, 0.5386], ["C", 0.0, 0.6667, 0.5386], ["C", 0.0, 0.1667, 0.5386], ["Si", 0.1667, 0.5, 0.4966], ["Si", 0.3333, 0.8333, 0.4966], ["Si", 0.1667, 1.0, 0.4966], ["Si", 0.3333, 0.3333, 0.4966], ["Si", 0.5, 0.6667, 0.4966], ["Si", 0.5, 0.1667, 0.4966], ["Si", 0.6667, 0.5, 0.4966], ["Si", 0.8333, 0.8333, 0.4966], ["Si", 0.6667, 1.0, 0.4966], ["Si", 0.8333, 0.3333, 0.4966], ["Si", 0.0, 0.6667, 0.4966], ["Si", 0.0, 0.1667, 0.4966], ["C", 0.1667, 0.6667, 0.4826], ["C", 0.3333, 0.0, 0.4826], ["C", 0.1667, 0.1667, 0.4826], ["C", 0.3333, 0.5, 0.4826], ["C", 0.5, 0.8333, 0.4826], ["C", 0.5, 0.3333, 0.4826], ["C", 0.6667, 0.6667, 0.4826], ["C", 0.8333, 0.0, 0.4826], ["C", 0.6667, 0.1667, 0.4826], ["C", 0.8333, 0.5, 0.4826], ["C", 0.0, 0.8333, 0.4826], ["C", 0.0, 0.3333, 0.4826], ["Si", 0.1667, 0.6667, 0.4407], ["Si", 0.3333, 0.0, 0.4407], ["Si", 0.1667, 0.1667, 0.4407], ["Si", 0.3333, 0.5, 0.4407], ["Si", 0.5, 0.8333, 0.4407], ["Si", 0.5, 0.3333, 0.4407], ["Si", 0.6667, 0.6667, 0.4407], ["Si", 0.8333, 0.0, 0.4407], ["Si", 0.6667, 0.1667, 0.4407], ["Si", 0.8333, 0.5, 0.4407], ["Si", 0.0, 0.8333, 0.4407], ["Si", 0.0, 0.3333, 0.4407], ["C", 1.0, 0.5, 0.4268], ["C", 0.1667, 0.8333, 0.4268], ["C", 0.0, 0.0, 0.4268], ["C", 0.1667, 0.3333, 0.4268], ["C", 0.3333, 0.6667, 0.4268], ["C", 0.3333, 0.1667, 0.4268], ["C", 0.5, 0.5, 0.4268], ["C", 0.6667, 0.8333, 0.4268], ["C", 0.5, 1.0, 0.4268], ["C", 0.6667, 0.3333, 0.4268], ["C", 0.8333, 0.6667, 0.4268], ["C", 0.8333, 0.1667, 0.4268], ["Si", 1.0, 0.5, 0.3848], ["Si", 0.1667, 0.8333, 0.3848], ["Si", 0.0, 0.0, 0.3848], ["Si", 0.1667, 0.3333, 0.3848], ["Si", 0.3333, 0.6667, 0.3848], ["Si", 0.3333, 0.1667, 0.3848], ["Si", 0.5, 0.5, 0.3848], ["Si", 0.6667, 0.8333, 0.3848], ["Si", 0.5, 1.0, 0.3848], ["Si", 0.6667, 0.3333, 0.3848], ["Si", 0.8333, 0.6667, 0.3848], ["Si", 0.8333, 0.1667, 0.3848], ["C", 0.1667, 0.6667, 0.3708], ["C", 0.3333, 0.0, 0.3708], ["C", 0.1667, 0.1667, 0.3708], ["C", 0.3333, 0.5, 0.3708], ["C", 0.5, 0.8333, 0.3708], ["C", 0.5, 0.3333, 0.3708], ["C", 0.6667, 0.6667, 0.3708], ["C", 0.8333, 0.0, 0.3708], ["C", 0.6667, 0.1667, 0.3708], ["C", 0.8333, 0.5, 0.3708], ["C", 0.0, 0.8333, 0.3708], ["C", 0.0, 0.3333, 0.3708], ["H", 0.1667, 0.6667, 0.347], ["H", 0.3333, 0.0, 0.347], ["H", 0.1667, 0.1667, 0.347], ["H", 0.3333, 0.5, 0.347], ["H", 0.5, 0.8333, 0.347], ["H", 0.5, 0.3333, 0.347], ["H", 0.6667, 0.6667, 0.347], ["H", 0.8333, 0.0, 0.347], ["H", 0.6667, 0.1667, 0.347], ["H", 0.8333, 0.5, 0.347], ["H", 0.0, 0.8333, 0.347], ["H", 0.0, 0.3333, 0.347], ["Si", 0.0043, 0.5039, 0.0015], ["Si", 0.1702, 0.8359, 0.9977], ["Si", 0.0031, 0.0029, 0.9988], ["Si", 0.1653, 0.3372, 0.0006], ["Si", 0.3411, 0.6758, 0.9993], ["Si", 0.3352, 0.1749, 0.9988], ["Si", 0.5064, 0.5101, 0.9996], ["Si", 0.6727, 0.84, 0.9991], ["Si", 0.5027, 0.0107, 0.9997], ["Si", 0.6633, 0.3381, 0.0004], ["Si", 0.8371, 0.668, 0.9982], ["Si", 0.833, 0.1763, 0.0021], ["C", 0.1721, 0.6724, 0.0134], ["C", 0.3328, 0.0052, 0.0128], ["C", 0.1672, 0.1702, 0.0135], ["C", 0.3357, 0.5054, 0.013], ["C", 0.5058, 0.8415, 0.0133], ["C", 0.4987, 0.3397, 0.014], ["C", 0.6727, 0.6737, 0.0135], ["C", 0.8374, 0.0065, 0.013], ["C", 0.6658, 0.1729, 0.0151], ["C", 0.8353, 0.5029, 0.0139], ["C", 0.0032, 0.836, 0.0124], ["C", 0.0025, 0.3382, 0.0156], ["Si", 0.1679, 0.6682, 0.0556], ["Si", 0.3328, 0.0009, 0.0552], ["Si", 0.1667, 0.1669, 0.0556], ["Si", 0.3338, 0.5011, 0.0555], ["Si", 0.5011, 0.8347, 0.0554], ["Si", 0.4994, 0.3342, 0.0558], ["Si", 0.6679, 0.6679, 0.0555], ["Si", 0.834, 0.0006, 0.0555], ["Si", 0.6661, 0.1676, 0.0563], ["Si", 0.8334, 0.5005, 0.0557], ["Si", 0.0007, 0.8337, 0.055], ["Si", 0.0005, 0.3342, 0.0567], ["C", 0.1667, 0.5, 0.0697], ["C", 0.3333, 0.8333, 0.0697], ["C", 0.1667, 1.0, 0.0697], ["C", 0.3333, 0.3333, 0.0697], ["C", 0.5, 0.6667, 0.0697], ["C", 0.5, 0.1667, 0.0697], ["C", 0.6667, 0.5, 0.0697], ["C", 0.8333, 0.8333, 0.0697], ["C", 0.6667, 1.0, 0.0697], ["C", 0.8333, 0.3333, 0.0697], ["C", 0.0, 0.6667, 0.0697], ["C", 0.0, 0.1667, 0.0697], ["Si", 0.1667, 0.5, 0.1118], ["Si", 0.3333, 0.8333, 0.1118], ["Si", 0.1667, 1.0, 0.1118], ["Si", 0.3333, 0.3333, 0.1118], ["Si", 0.5, 0.6667, 0.1118], ["Si", 0.5, 0.1667, 0.1118], ["Si", 0.6667, 0.5, 0.1118], ["Si", 0.8333, 0.8333, 0.1118], ["Si", 0.6667, 1.0, 0.1118], ["Si", 0.8333, 0.3333, 0.1118], ["Si", 0.0, 0.6667, 0.1118], ["Si", 0.0, 0.1667, 0.1118], ["C", 0.1667, 0.6667, 0.1258], ["C", 0.3333, 0.0, 0.1258], ["C", 0.1667, 0.1667, 0.1258], ["C", 0.3333, 0.5, 0.1258], ["C", 0.5, 0.8333, 0.1258], ["C", 0.5, 0.3333, 0.1258], ["C", 0.6667, 0.6667, 0.1258], ["C", 0.8333, 0.0, 0.1258], ["C", 0.6667, 0.1667, 0.1258], ["C", 0.8333, 0.5, 0.1258], ["C", 0.0, 0.8333, 0.1258], ["C", 0.0, 0.3333, 0.1258], ["Si", 0.1667, 0.6667, 0.1677], ["Si", 0.3333, 0.0, 0.1677], ["Si", 0.1667, 0.1667, 0.1677], ["Si", 0.3333, 0.5, 0.1677], ["Si", 0.5, 0.8333, 0.1677], ["Si", 0.5, 0.3333, 0.1677], ["Si", 0.6667, 0.6667, 0.1677], ["Si", 0.8333, 0.0, 0.1677], ["Si", 0.6667, 0.1667, 0.1677], ["Si", 0.8333, 0.5, 0.1677], ["Si", 0.0, 0.8333, 0.1677], ["Si", 0.0, 0.3333, 0.1677], ["C", 1.0, 0.5, 0.1815], ["C", 0.1667, 0.8333, 0.1815], ["C", 0.0, 0.0, 0.1815], ["C", 0.1667, 0.3333, 0.1815], ["C", 0.3333, 0.6667, 0.1815], ["C", 0.3333, 0.1667, 0.1815], ["C", 0.5, 0.5, 0.1815], ["C", 0.6667, 0.8333, 0.1815], ["C", 0.5, 1.0, 0.1815], ["C", 0.6667, 0.3333, 0.1815], ["C", 0.8333, 0.6667, 0.1815], ["C", 0.8333, 0.1667, 0.1815], ["Si", 1.0, 0.5, 0.2236], ["Si", 0.1667, 0.8333, 0.2236], ["Si", 0.0, 0.0, 0.2236], ["Si", 0.1667, 0.3333, 0.2236], ["Si", 0.3333, 0.6667, 0.2236], ["Si", 0.3333, 0.1667, 0.2236], ["Si", 0.5, 0.5, 0.2236], ["Si", 0.6667, 0.8333, 0.2236], ["Si", 0.5, 1.0, 0.2236], ["Si", 0.6667, 0.3333, 0.2236], ["Si", 0.8333, 0.6667, 0.2236], ["Si", 0.8333, 0.1667, 0.2236], ["C", 0.1667, 0.6667, 0.2376], ["C", 0.3333, 0.0, 0.2376], ["C", 0.1667, 0.1667, 0.2376], ["C", 0.3333, 0.5, 0.2376], ["C", 0.5, 0.8333, 0.2376], ["C", 0.5, 0.3333, 0.2376], ["C", 0.6667, 0.6667, 0.2376], ["C", 0.8333, 0.0, 0.2376], ["C", 0.6667, 0.1667, 0.2376], ["C", 0.8333, 0.5, 0.2376], ["C", 0.0, 0.8333, 0.2376], ["C", 0.0, 0.3333, 0.2376], ["H", 0.1667, 0.6667, 0.2613], ["H", 0.3333, 0.0, 0.2613], ["H", 0.1667, 0.1667, 0.2613], ["H", 0.3333, 0.5, 0.2613], ["H", 0.5, 0.8333, 0.2613], ["H", 0.5, 0.3333, 0.2613], ["H", 0.6667, 0.6667, 0.2613], ["H", 0.8333, 0.0, 0.2613], ["H", 0.6667, 0.1667, 0.2613], ["H", 0.8333, 0.5, 0.2613], ["H", 0.0, 0.8333, 0.2613], ["H", 0.0, 0.3333, 0.2613], ["Tb", 0.9783, 0.1945, 0.8068], ["Tb", 0.2239, 0.7173, 0.6814], ["O", 0.952, 0.1515, 0.8584], ["O", 0.1689, 0.8303, 0.6454], ["O", 0.3581, 0.4115, 0.8461], ["Tb", 0.8506, 0.4849, 0.677], ["O", 0.6785, 0.8422, 0.9619], ["O", 0.1743, 0.8311, 0.9607], ["O", 0.6131, 0.7998, 0.8996], ["Tb", 0.6244, 0.977, 0.6756], ["O", 0.5313, 0.503, 0.8999], ["O", 0.8188, 0.4663, 0.7586], ["O", 0.008, 0.0263, 0.7075], ["Tb", 0.592, 0.4725, 0.855], ["Tb", 0.3472, 0.9838, 0.7379], ["O", 0.5042, 0.4921, 0.6449], ["O", 0.2676, 0.0455, 0.8828], ["O", 0.7993, 0.1238, 0.7074], ["O", 0.6256, 0.6783, 0.8376], ["O", 0.498, 0.4624, 0.7007], ["O", 0.2511, 0.496, 0.9069], ["O", 0.6651, 0.8332, 0.6454], ["O", 0.6777, 0.342, 0.6442], ["Tb", 0.7345, 0.2262, 0.7421], ["O", 0.772, 0.2144, 0.8086], ["O", 0.8341, 0.1973, 0.9664], ["O", 0.0117, 0.5008, 0.9652], ["O", 0.019, 0.5111, 0.6462], ["Tb", 0.1106, 0.9064, 0.8025], ["Tb", 0.4288, 0.5364, 0.8001], ["Tb", 0.1391, 0.4697, 0.7412], ["Tb", 0.1935, 0.0102, 0.9324], ["O", 0.5052, 0.0233, 0.9639], ["Tb", 0.5247, 0.8814, 0.9354], ["O", 0.4364, 0.8896, 0.7071], ["Tb", 0.9784, 0.6984, 0.7396], ["O", 0.3241, 0.6254, 0.7708], ["O", 0.1601, 0.3253, 0.6442], ["Sc", 0.4842, 0.7566, 0.7367], ["O", 0.7897, 0.9505, 0.811], ["Sc", 0.2119, 0.6673, 0.805], ["O", 0.346, 0.798, 0.9003], ["Sc", 0.7644, 0.7546, 0.7983], ["O", 0.814, 0.207, 0.9101], ["O", 0.155, 0.3314, 0.7063], ["Tb", 0.1884, 0.1945, 0.8643], ["O", 0.8358, 0.6599, 0.9621], ["Tb", 0.9585, 0.6683, 0.8674], ["O", 0.9252, 0.8518, 0.767], ["Tb", 0.7655, 0.8977, 0.8627], ["Tb", 0.3628, 0.9321, 0.8611], ["O", 0.654, 0.8152, 0.7087], ["O", 0.2388, 0.0607, 0.7677], ["O", 0.8643, 0.7858, 0.8876], ["O", 0.6699, 0.3153, 0.7058], ["Tb", 0.343, 0.3855, 0.9338], ["Tb", 0.6035, 0.4541, 0.7418], ["Tb", 0.971, 0.1643, 0.9365], ["Tb", 0.412, 0.6307, 0.8753], ["O", 0.4907, 0.0114, 0.645], ["O", 0.797, 0.6232, 0.709], ["Sc", 0.414, 0.2116, 0.7924], ["Tb", 0.193, 0.1918, 0.7376], ["O", 0.1381, 0.1162, 0.8189], ["O", 0.8901, 0.6842, 0.8176], ["O", 0.3139, 0.1555, 0.6439], ["O", 0.7802, 0.4321, 0.8562], ["O", 0.3199, 0.6125, 0.7108], ["O", 0.9732, 0.558, 0.9056], ["Tb", 0.6791, 0.6742, 0.676], ["O", 0.6499, 0.3395, 0.9648], ["O", 0.8133, 0.1525, 0.6448], ["O", 0.1567, 0.7767, 0.8388], ["O", 0.6159, 0.0129, 0.8573], ["O", 0.3295, 0.1843, 0.9619], ["O", 0.5846, 0.4116, 0.8067], ["Tb", 0.8298, 0.9669, 0.7388], ["O", 0.5306, 0.2049, 0.7584], ["Tb", 0.3245, 0.4761, 0.6749], ["O", 0.9934, 0.2074, 0.7585], ["Tb", 0.7958, 0.2299, 0.8645], ["O", 0.3229, 0.1352, 0.7065], ["O", 0.5164, 0.5265, 0.9633], ["Tb", 0.1735, 0.6288, 0.9305], ["O", 0.1573, 0.1837, 0.9126], ["O", 0.0299, 0.5444, 0.7114], ["O", 0.1544, 0.3327, 0.964], ["O", 0.6111, 0.9676, 0.7583], ["Tb", 0.5906, 0.9877, 0.807], ["Tb", 0.822, 0.3807, 0.9379], ["O", 0.6082, 0.6622, 0.7671], ["Tb", 0.1455, 0.984, 0.6747], ["O", 0.3373, 0.659, 0.6463], ["Tb", 0.8253, 0.4468, 0.8057], ["O", 0.9955, 0.0111, 0.6449], ["O", 0.0081, 0.0052, 0.9616], ["O", 0.1687, 0.7729, 0.7721], ["O", 0.3555, 0.691, 0.9626], ["O", 0.3667, 0.3608, 0.767], ["O", 0.834, 0.6557, 0.6462], ["Tb", 0.7012, 0.6844, 0.93], ["O", 0.4088, 0.0408, 0.8155], ["Tb", 0.4939, 0.2784, 0.6744], ["Tb", 0.9833, 0.178, 0.6755], ["O", 0.3918, 0.7272, 0.8299], ["O", 0.1515, 0.841, 0.7092], ["O", 0.055, 0.4573, 0.8037]]}, "structure_after_r2scan": {"lattice_angstrom": [[9.228, 5.328, 0.0], [-9.228, 5.328, 0.0], [0.0, 0.0, 45.046]], "sites_fractional": [["Si", 0.0037, 0.4989, 0.6094], ["Si", 0.1678, 0.8282, 0.6083], ["Si", 0.996, 0.9976, 0.6078], ["Si", 0.1603, 0.3271, 0.6073], ["Si", 0.3351, 0.6627, 0.6095], ["Si", 0.3239, 0.1607, 0.6075], ["Si", 0.4995, 0.496, 0.607], ["Si", 0.6666, 0.8305, 0.6086], ["Si", 0.4963, 0.0039, 0.6093], ["Si", 0.6673, 0.3331, 0.6072], ["Si", 0.836, 0.6629, 0.6093], ["Si", 0.8259, 0.162, 0.6086], ["C", 0.169, 0.6635, 0.5947], ["C", 0.3299, 0.9973, 0.5942], ["C", 0.1617, 0.1632, 0.5934], ["C", 0.3313, 0.4958, 0.5946], ["C", 0.4994, 0.8339, 0.5962], ["C", 0.4965, 0.328, 0.5944], ["C", 0.6681, 0.6644, 0.5948], ["C", 0.8303, 0.9975, 0.5943], ["C", 0.6635, 0.1652, 0.5941], ["C", 0.8361, 0.499, 0.5946], ["C", 0.0003, 0.831, 0.5953], ["C", 0.9952, 0.3296, 0.5948], ["Si", 0.1672, 0.6659, 0.5527], ["Si", 0.3329, 0.9994, 0.5525], ["Si", 0.1657, 0.166, 0.552], ["Si", 0.3326, 0.4993, 0.5525], ["Si", 0.4997, 0.8337, 0.5532], ["Si", 0.4991, 0.3319, 0.5524], ["Si", 0.6675, 0.6666, 0.5527], ["Si", 0.8327, 0.9996, 0.5525], ["Si", 0.666, 0.1662, 0.5524], ["Si", 0.8343, 0.5001, 0.5526], ["Si", 0.9999, 0.8328, 0.5529], ["Si", 0.9987, 0.3327, 0.5527], ["C", 0.1667, 0.5, 0.5386], ["C", 0.3333, 0.8333, 0.5386], ["C", 0.1667, 1.0, 0.5386], ["C", 0.3333, 0.3333, 0.5386], ["C", 0.5, 0.6667, 0.5386], ["C", 0.5, 0.1667, 0.5386], ["C", 0.6667, 0.5, 0.5386], ["C", 0.8333, 0.8333, 0.5386], ["C", 0.6667, 1.0, 0.5386], ["C", 0.8333, 0.3333, 0.5386], ["C", 0.0, 0.6667, 0.5386], ["C", 0.0, 0.1667, 0.5386], ["Si", 0.1667, 0.5, 0.4966], ["Si", 0.3333, 0.8333, 0.4966], ["Si", 0.1667, 1.0, 0.4966], ["Si", 0.3333, 0.3333, 0.4966], ["Si", 0.5, 0.6667, 0.4966], ["Si", 0.5, 0.1667, 0.4966], ["Si", 0.6667, 0.5, 0.4966], ["Si", 0.8333, 0.8333, 0.4966], ["Si", 0.6667, 1.0, 0.4966], ["Si", 0.8333, 0.3333, 0.4966], ["Si", 0.0, 0.6667, 0.4966], ["Si", 0.0, 0.1667, 0.4966], ["C", 0.1667, 0.6667, 0.4826], ["C", 0.3333, 0.0, 0.4826], ["C", 0.1667, 0.1667, 0.4826], ["C", 0.3333, 0.5, 0.4826], ["C", 0.5, 0.8333, 0.4826], ["C", 0.5, 0.3333, 0.4826], ["C", 0.6667, 0.6667, 0.4826], ["C", 0.8333, 0.0, 0.4826], ["C", 0.6667, 0.1667, 0.4826], ["C", 0.8333, 0.5, 0.4826], ["C", 0.0, 0.8333, 0.4826], ["C", 0.0, 0.3333, 0.4826], ["Si", 0.1667, 0.6667, 0.4407], ["Si", 0.3333, 0.0, 0.4407], ["Si", 0.1667, 0.1667, 0.4407], ["Si", 0.3333, 0.5, 0.4407], ["Si", 0.5, 0.8333, 0.4407], ["Si", 0.5, 0.3333, 0.4407], ["Si", 0.6667, 0.6667, 0.4407], ["Si", 0.8333, 0.0, 0.4407], ["Si", 0.6667, 0.1667, 0.4407], ["Si", 0.8333, 0.5, 0.4407], ["Si", 0.0, 0.8333, 0.4407], ["Si", 0.0, 0.3333, 0.4407], ["C", 1.0, 0.5, 0.4268], ["C", 0.1667, 0.8333, 0.4268], ["C", 0.0, 0.0, 0.4268], ["C", 0.1667, 0.3333, 0.4268], ["C", 0.3333, 0.6667, 0.4268], ["C", 0.3333, 0.1667, 0.4268], ["C", 0.5, 0.5, 0.4268], ["C", 0.6667, 0.8333, 0.4268], ["C", 0.5, 1.0, 0.4268], ["C", 0.6667, 0.3333, 0.4268], ["C", 0.8333, 0.6667, 0.4268], ["C", 0.8333, 0.1667, 0.4268], ["Si", 1.0, 0.5, 0.3848], ["Si", 0.1667, 0.8333, 0.3848], ["Si", 0.0, 0.0, 0.3848], ["Si", 0.1667, 0.3333, 0.3848], ["Si", 0.3333, 0.6667, 0.3848], ["Si", 0.3333, 0.1667, 0.3848], ["Si", 0.5, 0.5, 0.3848], ["Si", 0.6667, 0.8333, 0.3848], ["Si", 0.5, 1.0, 0.3848], ["Si", 0.6667, 0.3333, 0.3848], ["Si", 0.8333, 0.6667, 0.3848], ["Si", 0.8333, 0.1667, 0.3848], ["C", 0.1667, 0.6667, 0.3708], ["C", 0.3333, 0.0, 0.3708], ["C", 0.1667, 0.1667, 0.3708], ["C", 0.3333, 0.5, 0.3708], ["C", 0.5, 0.8333, 0.3708], ["C", 0.5, 0.3333, 0.3708], ["C", 0.6667, 0.6667, 0.3708], ["C", 0.8333, 0.0, 0.3708], ["C", 0.6667, 0.1667, 0.3708], ["C", 0.8333, 0.5, 0.3708], ["C", 0.0, 0.8333, 0.3708], ["C", 0.0, 0.3333, 0.3708], ["H", 0.1667, 0.6667, 0.347], ["H", 0.3333, 0.0, 0.347], ["H", 0.1667, 0.1667, 0.347], ["H", 0.3333, 0.5, 0.347], ["H", 0.5, 0.8333, 0.347], ["H", 0.5, 0.3333, 0.347], ["H", 0.6667, 0.6667, 0.347], ["H", 0.8333, 0.0, 0.347], ["H", 0.6667, 0.1667, 0.347], ["H", 0.8333, 0.5, 0.347], ["H", 0.0, 0.8333, 0.347], ["H", 0.0, 0.3333, 0.347], ["Si", 0.0008, 0.4999, 0.0015], ["Si", 0.1679, 0.8308, 0.9984], ["Si", 0.0044, 0.9978, 0.0001], ["Si", 0.161, 0.3314, 0.0006], ["Si", 0.3409, 0.6722, 0.9988], ["Si", 0.3349, 0.1723, 0.9998], ["Si", 0.504, 0.5055, 0.0001], ["Si", 0.672, 0.8378, 0.9988], ["Si", 0.4999, 0.0071, 0.9994], ["Si", 0.6638, 0.337, 0.0005], ["Si", 0.8365, 0.6664, 0.9988], ["Si", 0.8323, 0.1723, 0.0027], ["C", 0.171, 0.668, 0.0132], ["C", 0.3314, 0.002, 0.013], ["C", 0.1668, 0.1675, 0.014], ["C", 0.3332, 0.501, 0.0127], ["C", 0.505, 0.8392, 0.0128], ["C", 0.4991, 0.3371, 0.0143], ["C", 0.6705, 0.6712, 0.0133], ["C", 0.8374, 0.0031, 0.013], ["C", 0.6645, 0.1697, 0.0148], ["C", 0.8342, 0.5012, 0.0142], ["C", 0.0025, 0.832, 0.0134], ["C", 0.0004, 0.3352, 0.0158], ["Si", 0.1677, 0.6672, 0.0555], ["Si", 0.3325, 0.0001, 0.0553], ["Si", 0.1667, 0.1665, 0.0559], ["Si", 0.333, 0.5001, 0.0554], ["Si", 0.501, 0.8343, 0.0553], ["Si", 0.4996, 0.3338, 0.056], ["Si", 0.6675, 0.6675, 0.0555], ["Si", 0.8339, 0.9999, 0.0556], ["Si", 0.6658, 0.1671, 0.0562], ["Si", 0.8333, 0.5002, 0.0559], ["Si", 0.0006, 0.8328, 0.0555], ["Si", 0.0002, 0.3338, 0.0567], ["C", 0.1667, 0.5, 0.0697], ["C", 0.3333, 0.8333, 0.0697], ["C", 0.1667, 1.0, 0.0697], ["C", 0.3333, 0.3333, 0.0697], ["C", 0.5, 0.6667, 0.0697], ["C", 0.5, 0.1667, 0.0697], ["C", 0.6667, 0.5, 0.0697], ["C", 0.8333, 0.8333, 0.0697], ["C", 0.6667, 1.0, 0.0697], ["C", 0.8333, 0.3333, 0.0697], ["C", 0.0, 0.6667, 0.0697], ["C", 0.0, 0.1667, 0.0697], ["Si", 0.1667, 0.5, 0.1118], ["Si", 0.3333, 0.8333, 0.1118], ["Si", 0.1667, 1.0, 0.1118], ["Si", 0.3333, 0.3333, 0.1118], ["Si", 0.5, 0.6667, 0.1118], ["Si", 0.5, 0.1667, 0.1118], ["Si", 0.6667, 0.5, 0.1118], ["Si", 0.8333, 0.8333, 0.1118], ["Si", 0.6667, 1.0, 0.1118], ["Si", 0.8333, 0.3333, 0.1118], ["Si", 0.0, 0.6667, 0.1118], ["Si", 0.0, 0.1667, 0.1118], ["C", 0.1667, 0.6667, 0.1258], ["C", 0.3333, 0.0, 0.1258], ["C", 0.1667, 0.1667, 0.1258], ["C", 0.3333, 0.5, 0.1258], ["C", 0.5, 0.8333, 0.1258], ["C", 0.5, 0.3333, 0.1258], ["C", 0.6667, 0.6667, 0.1258], ["C", 0.8333, 0.0, 0.1258], ["C", 0.6667, 0.1667, 0.1258], ["C", 0.8333, 0.5, 0.1258], ["C", 0.0, 0.8333, 0.1258], ["C", 0.0, 0.3333, 0.1258], ["Si", 0.1667, 0.6667, 0.1677], ["Si", 0.3333, 0.0, 0.1677], ["Si", 0.1667, 0.1667, 0.1677], ["Si", 0.3333, 0.5, 0.1677], ["Si", 0.5, 0.8333, 0.1677], ["Si", 0.5, 0.3333, 0.1677], ["Si", 0.6667, 0.6667, 0.1677], ["Si", 0.8333, 0.0, 0.1677], ["Si", 0.6667, 0.1667, 0.1677], ["Si", 0.8333, 0.5, 0.1677], ["Si", 0.0, 0.8333, 0.1677], ["Si", 0.0, 0.3333, 0.1677], ["C", 1.0, 0.5, 0.1815], ["C", 0.1667, 0.8333, 0.1815], ["C", 0.0, 0.0, 0.1815], ["C", 0.1667, 0.3333, 0.1815], ["C", 0.3333, 0.6667, 0.1815], ["C", 0.3333, 0.1667, 0.1815], ["C", 0.5, 0.5, 0.1815], ["C", 0.6667, 0.8333, 0.1815], ["C", 0.5, 1.0, 0.1815], ["C", 0.6667, 0.3333, 0.1815], ["C", 0.8333, 0.6667, 0.1815], ["C", 0.8333, 0.1667, 0.1815], ["Si", 1.0, 0.5, 0.2236], ["Si", 0.1667, 0.8333, 0.2236], ["Si", 0.0, 0.0, 0.2236], ["Si", 0.1667, 0.3333, 0.2236], ["Si", 0.3333, 0.6667, 0.2236], ["Si", 0.3333, 0.1667, 0.2236], ["Si", 0.5, 0.5, 0.2236], ["Si", 0.6667, 0.8333, 0.2236], ["Si", 0.5, 1.0, 0.2236], ["Si", 0.6667, 0.3333, 0.2236], ["Si", 0.8333, 0.6667, 0.2236], ["Si", 0.8333, 0.1667, 0.2236], ["C", 0.1667, 0.6667, 0.2376], ["C", 0.3333, 0.0, 0.2376], ["C", 0.1667, 0.1667, 0.2376], ["C", 0.3333, 0.5, 0.2376], ["C", 0.5, 0.8333, 0.2376], ["C", 0.5, 0.3333, 0.2376], ["C", 0.6667, 0.6667, 0.2376], ["C", 0.8333, 0.0, 0.2376], ["C", 0.6667, 0.1667, 0.2376], ["C", 0.8333, 0.5, 0.2376], ["C", 0.0, 0.8333, 0.2376], ["C", 0.0, 0.3333, 0.2376], ["H", 0.1667, 0.6667, 0.2613], ["H", 0.3333, 0.0, 0.2613], ["H", 0.1667, 0.1667, 0.2613], ["H", 0.3333, 0.5, 0.2613], ["H", 0.5, 0.8333, 0.2613], ["H", 0.5, 0.3333, 0.2613], ["H", 0.6667, 0.6667, 0.2613], ["H", 0.8333, 0.0, 0.2613], ["H", 0.6667, 0.1667, 0.2613], ["H", 0.8333, 0.5, 0.2613], ["H", 0.0, 0.8333, 0.2613], ["H", 0.0, 0.3333, 0.2613], ["Tb", 0.9622, 0.1642, 0.8072], ["Tb", 0.2062, 0.6842, 0.6801], ["O", 0.9378, 0.1244, 0.8595], ["O", 0.174, 0.8203, 0.6448], ["O", 0.3469, 0.3924, 0.8462], ["Tb", 0.8412, 0.4614, 0.6769], ["O", 0.6831, 0.8447, 0.9612], ["O", 0.1699, 0.8217, 0.9615], ["O", 0.6106, 0.7814, 0.8993], ["Tb", 0.611, 0.9524, 0.675], ["O", 0.5169, 0.4849, 0.9003], ["O", 0.8059, 0.4352, 0.7589], ["O", 0.9912, 0.9934, 0.7072], ["Tb", 0.58, 0.4496, 0.8562], ["Tb", 0.3329, 0.9473, 0.7388], ["O", 0.5033, 0.4926, 0.6433], ["O", 0.2806, 0.047, 0.8832], ["O", 0.7856, 0.0894, 0.7073], ["O", 0.6162, 0.6537, 0.8372], ["O", 0.4907, 0.4219, 0.698], ["O", 0.2434, 0.4859, 0.907], ["O", 0.669, 0.8252, 0.6453], ["O", 0.6716, 0.3406, 0.6435], ["Tb", 0.7269, 0.1944, 0.7431], ["O", 0.7535, 0.1783, 0.808], ["O", 0.8328, 0.1873, 0.9667], ["O", 0.0001, 0.4905, 0.9652], ["O", 0.0182, 0.507, 0.646], ["Tb", 0.0993, 0.8769, 0.8035], ["Tb", 0.4184, 0.5075, 0.8], ["Tb", 0.1304, 0.4365, 0.7403], ["Tb", 0.2069, 0.0069, 0.934], ["O", 0.4962, 0.0181, 0.9634], ["Tb", 0.5433, 0.8989, 0.9327], ["O", 0.4207, 0.8582, 0.7058], ["Tb", 0.9654, 0.6658, 0.7402], ["O", 0.3108, 0.5951, 0.7705], ["O", 0.1471, 0.3151, 0.6437], ["Sc", 0.4697, 0.727, 0.7357], ["O", 0.7786, 0.9206, 0.81], ["Sc", 0.1981, 0.6355, 0.8053], ["O", 0.3451, 0.7896, 0.9008], ["Sc", 0.7539, 0.7238, 0.7981], ["O", 0.7584, 0.1334, 0.9119], ["O", 0.1497, 0.3005, 0.7058], ["Tb", 0.182, 0.1785, 0.865], ["O", 0.8382, 0.6637, 0.9628], ["Tb", 0.9468, 0.6307, 0.8677], ["O", 0.9167, 0.8221, 0.7675], ["Tb", 0.7615, 0.8698, 0.8625], ["Tb", 0.3532, 0.9145, 0.861], ["O", 0.6373, 0.7827, 0.7081], ["O", 0.2259, 0.0301, 0.7684], ["O", 0.8531, 0.7514, 0.8867], ["O", 0.6664, 0.2817, 0.7057], ["Tb", 0.3306, 0.3745, 0.9347], ["Tb", 0.5915, 0.4206, 0.74], ["Tb", 0.9544, 0.1266, 0.938], ["Tb", 0.4066, 0.6177, 0.8758], ["O", 0.4934, 0.0232, 0.6458], ["O", 0.7846, 0.5933, 0.709], ["Sc", 0.4035, 0.1826, 0.7917], ["Tb", 0.1774, 0.1557, 0.7374], ["O", 0.1203, 0.0836, 0.8204], ["O", 0.877, 0.6512, 0.818], ["O", 0.3016, 0.1485, 0.644], ["O", 0.7609, 0.3973, 0.8573], ["O", 0.3085, 0.5817, 0.71], ["O", 0.9657, 0.5152, 0.9047], ["Tb", 0.6721, 0.6507, 0.6744], ["O", 0.6543, 0.3425, 0.9647], ["O", 0.808, 0.1486, 0.6449], ["O", 0.1474, 0.7485, 0.8399], ["O", 0.5989, 0.9805, 0.8568], ["O", 0.3311, 0.184, 0.9629], ["O", 0.5681, 0.3807, 0.8077], ["Tb", 0.8143, 0.9317, 0.7386], ["O", 0.519, 0.1759, 0.7579], ["Tb", 0.3212, 0.4496, 0.6737], ["O", 0.9755, 0.1765, 0.7581], ["Tb", 0.7772, 0.1944, 0.8663], ["O", 0.3092, 0.0981, 0.707], ["O", 0.5108, 0.5174, 0.9636], ["Tb", 0.1709, 0.6215, 0.9321], ["O", 0.1466, 0.1653, 0.9132], ["O", 0.0172, 0.5095, 0.7115], ["O", 0.14, 0.316, 0.9641], ["O", 0.5909, 0.9345, 0.7574], ["Tb", 0.571, 0.9475, 0.8068], ["Tb", 0.8128, 0.3472, 0.938], ["O", 0.5995, 0.6329, 0.7668], ["Tb", 0.1327, 0.9576, 0.6741], ["O", 0.341, 0.6514, 0.6463], ["Tb", 0.8057, 0.4108, 0.8064], ["O", 0.9919, 0.0001, 0.6444], ["O", 0.0146, 0.9931, 0.963], ["O", 0.1588, 0.7435, 0.7726], ["O", 0.3579, 0.6851, 0.9622], ["O", 0.3521, 0.3298, 0.7666], ["O", 0.8413, 0.654, 0.6462], ["Tb", 0.6896, 0.6647, 0.9316], ["O", 0.3932, 0.0092, 0.8142], ["Tb", 0.4868, 0.2275, 0.6738], ["Tb", 0.9726, 0.155, 0.6749], ["O", 0.3831, 0.7025, 0.8285], ["O", 0.1345, 0.8074, 0.7091], ["O", 0.0384, 0.426, 0.8063]]}, "definitions": "The barrier for holes is the channel's valence edge less the insulator's, and that for electrons is the insulator's conduction edge less the channel's. By our own rule, the glass's valence edge passes over one filled level for every 20 anions, which in oxides usually puts it 0.2 to 0.7 eV under the highest, and with nitrogen can put it further. Its conduction edge passes over up to as many empty levels that are spread over fewer than ten atoms.", "run_times": ["r²SCAN and HSE06 on the channel's crystal in our DFT code (8 atoms): 8 s on 16 vCPUs (Intel Xeon).", "melt, quench and vibrations of the glass with PET-MAD, 6 runs (100 atoms): 1,042 to 1,573 s each on 4 vCPUs (AMD EPYC, Intel Xeon).", "r²SCAN relaxation of the glass in our DFT code, 6 runs (100 atoms): 205 to 774 s each on 16 vCPUs (Intel Xeon).", "levels of the glass in our DFT code, once with HSE06 and twice with dielectric-dependent PBE0, 6 runs (100 atoms): 378 to 716 s each on 16 vCPUs (Intel Xeon).", "melt and quench of the insulator on the channel with PET-MAD, 10 runs (275 atoms): 1,045 to 3,206 s each on 16 vCPUs (AMD EPYC, Intel Xeon).", "r²SCAN relaxation of the stack in our DFT code, 10 runs (371 atoms): 360 to 822 s each on 16 vCPUs (Intel Xeon)."]}